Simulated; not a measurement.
{"formula": "CeFe2Al10", "space_group": "Cmcm", "property": "magnetic ground state among collinear orders", "method": {"name": "r²SCAN", "program": "dft", "known_error": "On compounds of Ce, Yb and the actinides in our tests, it told rightly whether a magnet has a net moment or is an antiferromagnet in 29 of 41, and gave moments to 30 of 43 that have no magnetic order."}, "notes": ["The moments are spins alone, and a site's is that within a sphere whose radius is about 0.4 of its atom's shortest bond.", "r²SCAN leaves the 4f electron of trivalent Ce at the Fermi level, which can make an insulator a metal. A partly filled 4f shell has several states in r²SCAN, and a calculation can end in one that is up to 0.1 eV per atom above the lowest.", "r²SCAN can give a metal moments that are too large, or that the real one lacks, and can choose the wrong order.", "The moment on Ce is the spin alone, without the orbital moment, which opposes the spin and is usually larger."], "caution": "Some of these results are doubtful; see the notes after them.", "structure": {"cell": {"a": 8.914, "b": 10.153, "c": 8.966}, "sites": [["Ce", "4c", 0, 0.1228, 0.25], ["Fe", "8d", 0.25, 0.25, 0], ["Al", "8e", 0.2278, 0, 0], ["Al", "8f", 0, 0.1624, 0.5987], ["Al", "8f", 0, 0.3769, 0.0532], ["Al", "8g", 0.1489, 0.6276, 0.25], ["Al", "8g", 0.2301, 0.3608, 0.25]], "relaxed_in": "r²SCAN", "starting_structure": "a calculated one from the Materials Project"}, "values": {"magnetic_order": "antiferromagnetic", "kind_of_order_is_decided_in_this_method": true, "net_moment_μB_per_formula_unit": 0.0, "site_moments_μB": {"Ce": [0.61, -0.61], "Fe": [1.23, -1.23]}, "list_of_orders": [{"order": "the ground state's order (spins opposed in all of the Fe–Fe pairs at 4.44 Å, all at 4.47 Å, none at 5.08 Å and half of the Ce–Fe pairs at 3.40 Å)", "energy_meV_per_magnetic_atom": -8.1}, {"order": "spins opposed in all of the Fe–Fe pairs at 4.44 Å, none at 4.47 Å, none at 5.08 Å and half of the Ce–Fe pairs at 3.40 Å", "energy_meV_per_magnetic_atom": -5.4}, {"order": "spins opposed in none of the Fe–Fe pairs at 4.44 Å, none at 4.47 Å, all at 5.08 Å and all of the Ce–Fe pairs at 3.40 Å (0.5 μB on Fe)", "energy_meV_per_magnetic_atom": -2.5}, {"order": "Ce opposed to Fe (spins opposed in none of the Fe–Fe pairs at 4.44 Å, none at 4.47 Å, none at 5.08 Å and all of the Ce–Fe pairs at 3.40 Å) (0.5 μB on Fe)", "energy_meV_per_magnetic_atom": 0}]}, "measured": ["Measurements find no magnetic order, down to 0.045 K, by muon spin relaxation, on a polycrystal (Adroja et al., arXiv:1306.0223, 2013)."], "ground_state": {"method": "r²SCAN", "program": "dft", "energy_above_hull_meV_per_atom": 0}, "notes_on_the_results": {"notes": ["By their coarse meshes of k-points, the list's energies can be several meV off.", "Fe spins are opposed in all of the Fe–Fe pairs at 4.46 Å and in all at 4.48 Å. Ce spins are parallel out to 5.13 Å, and opposed in all of the Ce–Ce pairs at 6.76 Å and in all at 6.83 Å.", "This is the lowest state found from 23 collinear starts. The list's distances and energies, per Ce or Fe atom, are from rougher runs with fewer k-points, on the structure relaxed from parallel spins. With the two compared states relaxed and with the full k-points, this state lies 10.3 meV per Ce or Fe atom below the state that parallel spins led to. Some spins of a parallel start turned over by themselves, so there is no relaxed parallel state to compare with. The list leaves out further states, from −1.6 up."]}}